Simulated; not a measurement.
{"formula": "PtCu5Al2", "space_group": "Pbam", "property": "electric field gradients and quadrupole couplings", "method": {"name": "r²SCAN", "program": "dft", "known_error": "These runs use's own PAW data, which differ from the ground state's."}, "notes": ["The gradients are for atoms at rest. Vzz is the tensor's principal value of largest size. A coupling is the size of eQVzz/h, for the isotope's tabulated quadrupole moment Q (Stone, IAEA, INDC(NDS)-0833, 2021). A site's number counts its element's sites in the structure's order.", "Spin–orbit coupling is left out, which can move the gradients at and beside Pt. In our tests it moved some heavy elements' by next to nothing, and Bi's in Bi₂Se₃ by over half.", "We haven't compared a gradient at Pt with measurement, so the known error doesn't cover it."], "caution": "Some of these results are doubtful; see the notes after them.", "structure": {"cell": {"a": 5.235, "b": 10.505, "c": 3.66}, "sites": [["Pt", "2a", 0, 0, 0], ["Cu", "2c", 0, 0.5, 0], ["Cu", "4g", 0.0108, 0.2543, 0], ["Cu", "4h", 0.2337, 0.6325, 0.5], ["Al", "4h", 0.2395, 0.877, 0.5]], "relaxed_in": "r²SCAN", "starting_structure": "a calculated one from the Alexandria database"}, "values": {"sites": {"Pt": {"Vzz_1e21_V_per_m2": -10.3, "asymmetry": 0.91, "Vzz_axis": "at 88° to its shortest bond (to Al)"}, "Cu1": {"Vzz_1e21_V_per_m2": -4.14, "asymmetry": 0.45, "isotope": "63Cu", "quadrupole_coupling_size_MHz": 22.0, "highest_NQR_line_MHz": 11.4}, "Cu2": {"Vzz_1e21_V_per_m2": -3.05, "asymmetry": 0.28, "isotope": "63Cu", "quadrupole_coupling_size_MHz": 16.2, "highest_NQR_line_MHz": 8.21}, "Cu3": {"Vzz_1e21_V_per_m2": -2.94, "asymmetry": 0.8, "isotope": "63Cu", "quadrupole_coupling_size_MHz": 15.6, "highest_NQR_line_MHz": 8.61}, "Al": {"Vzz_1e21_V_per_m2": 1.0, "asymmetry": 0.44, "isotope": "27Al", "quadrupole_coupling_size_MHz": 3.53, "highest_NQR_line_MHz": 1.02}}}, "ground_state": {"method": "r²SCAN", "program": "dft", "energy_above_hull_meV_per_atom": 49, "magnetic_order": "none"}, "notes_on_the_results": {"notes": ["By Löwdin's projections in the DFT code, Pt's d orbitals hold 9.16 electrons, and dxy + dx²−y² − (dxz + dyz)/2 − dz² is −0.07, with z along the axis of Vzz. These counts move charge from anions to cations, so they compare only between sites with like neighbours, and to about 0.03 electron. A positive imbalance makes Vzz more positive, but uneven p orbitals, which aren't counted, often outweigh it.", "The gradient at Pt is what is left of large parts that cancel.", "At Cu1, Cu2, Cu3 and Al, a coarser mesh of k-points may change the gradient by up to a quarter, or by 0.04 × 10²¹ V/m² where it is small.", "Where the asymmetry is near 1, Vzz's sign and axis say little."]}, "run_times": {"this_property": ["r²SCAN single point with electric field gradients (16 atoms, 936 k-points): 2.3 min on 4 vCPUs (Intel Xeon).", "r²SCAN single point with electric field gradients on a coarser k-mesh as a check (16 atoms, 420 k-points): 39 s on 4 vCPUs (Intel Xeon).", "r²SCAN single point (16 atoms, 420 k-points): 21 s on 16 vCPUs (AMD EPYC).", "Together these used 17 vCPU-minutes."]}}